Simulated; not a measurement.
{"formula": "Rb2U2S5", "space_group": "Cmce", "property": "orbital make-up of the electronic states", "method": {"name": "r²SCAN+rVV10, with Löwdin's projections of the states", "program": "our DFT code", "known_error": "In our tests on 61 crystals, our DFT code and VASP agreed within 0.05 eV on a centre and 1 point on a share nine times in ten, but another choice of orbitals often changes a share by 10 to 60% of itself, and typically moves a centre by 0.1 eV, or by 0.3 for an early metal's d and 0.7 for a metal's p."}, "notes": ["Our DFT code projects the states on free atoms' orbitals, made orthogonal by Löwdin's method, and our own script averages over energy, so counts and shares are approximate.", "A shell's centre is the mean energy of the middle 80% of its filled states, over all its element's atoms, and its marks are the means around their 10% and 90% points. Its count includes its share of the bonds, so a formally empty shell has one too.", "Energies are from the valence-band top, and states are counted down to −12 eV, or −17 for Rb 4p, U 6d and S 3p. A shell may have gaps between its marks, so its centre is a mean and needn't be a level. Weight in a distant band can pull a mark far out, and the centre too.", "In reality the 5f states of U are much changed by spin–orbit coupling and by correlation, which are left out, so their figures are only a rough guide.", "The shares of the highest filled and the lowest empty state are means over any states that are degenerate with them. Those within 0.3 eV can differ, since a flatter band nearby can outweigh that state.", "The rest of the states lies in shells that aren't named, such as most elements' outer s, or in no orbital, as between the atoms. Most metals' empty p shells aren't projected on, so their neighbours' counts and shares take in part of that weight.", "The d shell of U is wide enough to take in part of the neighbours' states, so its weight in the filled states can be too high.", "These states are calculated without spin–orbit coupling, which would split Rb 4p.", "The remaining notes are on the crystal's structure and ground state.", "A partly filled 5f shell has several states in r²SCAN, and a calculation can end in one that is up to 0.1 eV per atom above the lowest, with another gap and another ranking of the magnetic orders.", "The ground state's moments on uranium are the spins alone, without the orbital moments that spin–orbit coupling brings. The real moments on uranium, and their order, may be quite different, or they may vanish.", "r²SCAN puts the filled 5f levels of uranium too high and the empty ones too low, so the real gap may be much wider than r²SCAN's.", "With spin–orbit coupling a gap in r²SCAN+rVV10 is usually too narrow, so it needn't be nearer the real one than the gap without.", "r²SCAN+rVV10 can choose the wrong magnetic order, or give one to a crystal that really has none."], "caution": "The crystal's structure or ground state is in some doubt; see the notes after the results.", "structure": {"cell": {"a": 15.843, "b": 7.669, "c": 7.678}, "sites": [["Rb", "8d", 0.2076, 0, 0], ["U", "8f", 0, 0.1637, 0.3366], ["S", "4a", 0, 0, 0], ["S", "16g", 0.1079, 0.1441, 0.644]], "relaxed_in": "r²SCAN+rVV10", "starting_structure": "a calculated one from the Alexandria database"}, "values": {"filled_shells": {"Rb 4p": {"electrons_per_atom": 6.0, "centre_eV": -11.09, "lower_mark_eV": -11.6, "upper_mark_eV": -10.9}, "U 6d": {"electrons_per_atom": 2.3, "centre_eV": null, "lower_mark_eV": null, "upper_mark_eV": -1.8}, "U 5f": {"electrons_per_atom": 2.8, "centre_eV": -0.78, "lower_mark_eV": -2.7, "upper_mark_eV": -0.1}, "S 3p": {"electrons_per_atom": 4.6, "centre_eV": -2.63, "lower_mark_eV": -4.2, "upper_mark_eV": -1.2}}, "shares_within_0.3_eV_of_the_valence_band_top_percent": {"U 5f": 86, "S 3p": 9, "U 6d": 3, "the rest": 1}, "shares_within_0.3_eV_of_the_conduction_band_bottom_percent": {"U 5f": 86, "S 3p": 8, "U 6d": 4, "the rest": 2}, "shares_of_the_highest_filled_state_percent": {"U 5f": 83, "S 3p": 15, "U 6d": 1, "the rest": 1}, "shares_of_the_lowest_empty_state_percent": {"U 5f": 91, "U 6d": 3, "S 3p": 3, "the rest": 3}}, "ground_state": {"method": "r²SCAN+rVV10", "program": "our DFT code", "energy_above_hull_meV_per_atom": 0, "magnetic_order": "antiferromagnetic"}, "notes_on_the_results": {"notes": ["Part of U 6d lies far down, among the s bands, which pull its lower mark down to −12.4 eV, and can pull its centre too, which comes out at −4.83 eV, so neither is given as a value.", "The highest energy at which Rb 4p holds most of the states is −10.72 eV, and the next band begins 5.80 eV above that.", "The remaining notes are on the crystal's structure and ground state.", "Against the structure on which the magnetic orders were first compared, the lowest one's relaxation strains the crystal by up to 1.2% and shifts atoms by up to 0.09 Å.", "The ground state's band edges weren't searched for again with spin–orbit coupling, so its gap with that may be too wide."]}, "run_times": {"this_property": ["Our DFT code, r²SCAN+rVV10 single point with density of states (36 atoms, 36 k-points, 252-point k-mesh for the density of states, spin-polarised): 13 min on 16 vCPUs (Intel Xeon)."]}}